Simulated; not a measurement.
{"formula": "Ba4La2Cu6O13", "space_group": "Fmmm", "property": "band gap", "method": {"name": "HSE06, without phonons or spin–orbit coupling", "program": "dft", "known_error": "In our tests on nine magnetic oxides of copper, HSE06's gap was always wider than the measured one, by 1.4 eV on average."}, "notes": ["Whether the gap is direct is left open, since the calculated cell is nearly 2 copies of a smaller one, whose bands it folds together.", "The remaining notes are on the crystal's structure and ground state.", "r²SCAN binds monovalent Cu in oxides too weakly against divalent Cu and the metal, by about 0.1 eV for each Cu atom in our test against measurement. So it makes Cu₂O unstable against CuO and Cu, though the real one is stable.", "r²SCAN can choose the wrong magnetic order, or give one to a crystal that really has none."], "values": {"band_gap_eV": 2.45, "gap_type": null, "least_direct_gap_eV": null, "sizes_of_the_largest_moments_within_atomic_spheres_μB": {"Cu": 0.68}}, "structure": {"cell": {"a": 7.784, "b": 7.907, "c": 23.762}, "sites": [["Ba", "16n", 0.2431, 0, 0.0936], ["La", "8d", 0.25, 0, 0.25], ["Cu", "8h", 0, 0.2375, 0], ["Cu", "16m", 0, 0.2484, 0.3249], ["O", "4a", 0, 0, 0], ["O", "8i", 0, 0, 0.182], ["O", "8i", 0, 0, 0.3156], ["O", "16j", 0.25, 0.25, 0.1834], ["O", "16m", 0, 0.229, 0.4248]], "relaxed_in": "r²SCAN", "starting_structure": "a calculated one from the Materials Project"}, "ground_state": {"method": "r²SCAN", "program": "dft", "energy_above_hull_meV_per_atom": 2, "band_gap_eV": 0.35, "magnetic_order": "antiferromagnetic"}, "run_times": {"this_property": ["HSE06 single point with band energies (25 atoms, 25 k-points, bands at 9 k-points, spin-polarised): 4.0 min on 16 vCPUs (AMD EPYC)."]}}